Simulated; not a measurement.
{"formula": "Sr2Cu4AgSb3", "space_group": "P-4m2", "property": "band gap", "method": {"name": "HSE06, without phonons or spin–orbit coupling, but for the values that name the coupling", "program": "dft", "known_error": "In our tests HSE06 closed several narrow gaps, of up to 0.3 eV, and an optical one of 0.75 eV. A zero can also be false where the real crystal has a lower symmetry."}, "values": {"band_gap_eV": 0.0, "band_gap_with_spin_orbit_eV": 0.0}, "structure": {"cell": {"a": 4.488, "c": 10.702}, "sites": [["Sr", "2g", 0, 0.5, 0.2453], ["Cu", "1a", 0, 0, 0], ["Cu", "1b", 0.5, 0.5, 0], ["Cu", "2g", 0, 0.5, 0.6274], ["Ag", "1c", 0.5, 0.5, 0.5], ["Sb", "1d", 0, 0, 0.5], ["Sb", "2g", 0, 0.5, 0.8668]], "relaxed_in": "r²SCAN", "starting_structure": "a calculated one from the Alexandria database"}, "ground_state": {"method": "r²SCAN", "program": "dft", "energy_above_hull_meV_per_atom": 48, "band_gap_eV": 0.0, "band_gap_with_spin_orbit_eV": 0.0, "magnetic_order": "none"}, "notes_on_the_results": {"notes": ["When HSE06 is made self-consistent with spin–orbit coupling, there is still no gap."]}, "run_times": {"this_property": ["HSE06 single point with band energies (10 atoms, 72 k-points, bands at 6 k-points): 39 s on 16 vCPUs (AMD EPYC).", "r²SCAN+SOC single point with band energies (10 atoms, 128 k-points, with a search for the band edges over many further k-points): 32 s on 16 vCPUs (AMD EPYC).", "HSE06+SOC single point with band energies (10 atoms, 72 k-points, bands at 1 k-point): 2.3 min on 32 vCPUs (AMD EPYC).", "Together these used 93 vCPU-minutes."]}}